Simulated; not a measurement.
{"formula": "BaCoOsO6", "space_group": "P312", "property": "magnetic ordering temperature, exchange couplings and magnons", "method": {"name": "r²SCAN+U (U = 2.3 eV on Co) fit to collinear orders' energies, with a classical Monte Carlo", "program": "The DFT code and UppASD 6.0.2", "known_error": "On oxides and fluorides with a U it was mostly too low, and came within a quarter of the measured ordering temperature for 7 of 9 in our first test but only 1 of 11 in a second, where it gave 0.1 to 2 times the measured one, and it was far too high for a ferromagnetic iodide."}, "notes": ["These values belong to the calculated collinear order, which may well not be the real one, and another order would have others.", "The couplings are from the energies of collinear orders, with the relaxed crystal held. 16 runs were made, in cells of up to 36 atoms. The k-meshes have 36 to 108 points.", "The model leaves out anisotropy, which can hold a collinear order against a small gain.", "The Curie–Weiss temperature is much rougher than an ordering temperature, and can have the wrong sign where couplings compete.", "A coupling's neighbours are the number of such pairs that an atom of its first site has, on average.", "With the same couplings, quantum spins S would have mean-field and Curie–Weiss temperatures (S + 1)/S times as large as these classical ones.", "With a U the couplings and magnons may still be too strong. Classical spins order too low, which can hide that in the temperature.", "The values leave out spin–orbit coupling.", "The remaining notes are on the crystal's structure and ground state.", "With spin–orbit coupling a gap in r²SCAN+U is usually too narrow, so it needn't be nearer the real one than the gap without.", "The magnetic orders were compared without spin–orbit coupling, which is strong on Os, and can change which is lowest.", "r²SCAN+U can choose the wrong magnetic order, or give one to a crystal that really has none."], "caution": "Some of these results are doubtful; see the notes after them.", "values": {"neel_temperature_K": null, "mean_field_temperature_K": null, "curie_weiss_temperature_K": -34, "model_keeps_the_order": false, "magnon_bandwidth_meV": null, "mean_spins_with_what_they_induce_μB": {"Os": 1.0}, "chief_couplings": [{"pair": "Os–Os", "distance_Å": 5.09, "neighbours": 6, "spins": "67% opposed", "J_meV": -0.99}, {"pair": "Os–Os", "distance_Å": 5.66, "neighbours": 2, "spins": "opposed", "J_meV": -1.23}, {"pair": "Os–Os", "distance_Å": 7.61, "neighbours": 6, "spins": "33% opposed", "J_meV": -0.05}]}, "structure": {"cell": {"a": 5.085, "c": 5.664}, "sites": [["Ba", "1a", 0, 0, 0], ["Co", "1d", "1/3", "2/3", 0.5], ["Os", "1f", "2/3", "1/3", 0.5], ["O", "6l", -0.0006, 0.3942, 0.6864]], "relaxed_in": "r²SCAN+U (U = 2.3 eV on Co)", "starting_structure": "a calculated one from the Alexandria database"}, "ground_state": {"method": "r²SCAN+U", "program": "dft", "energy_above_hull_meV_per_atom": 27, "magnetic_order": "antiferromagnetic"}, "notes_on_the_results": {"notes": ["They are fitted to E = −Σ J e·e over pairs of unit vectors, so a positive J favours parallel spins. There are 5 couplings, out to 8.8 Å, which take in those of longer bonds. Of the couplings, 2 are too small to tell from none, and taken as none. The fit misses the energies by 0.04 meV per spin, where those energies span 6.5 meV per spin.", "All of one atom's couplings add up to: Os +4.36 meV. In such a sum each counts as positive where it favours this order. In the model, parallel spins lie 6.5 meV per spin above this order, with the structure held.", "Cooled in UppASD, the model ends in a spiral or canted state, 0.48 meV per spin below this order. That gain is 18.0% of the cooled state's energy. In that state the Os–Os pairs at 5.09 Å that are parallel in this order have a mean cosine of −0.50, and the Os–Os pairs at 5.09 Å that are opposed in this order have a mean cosine of −0.50.", "In a classical Monte Carlo (UppASD) the cooled state orders at 12 K, against 21 K in mean field. Since that state isn't the collinear order that was calculated, neither of its temperatures is given as a value.", "The remaining notes are on the crystal's structure and ground state.", "The crystal has moments on Os, which has no U, and in our tests on such compounds the gap in r²SCAN+U was typically a third of HSE06's."]}, "run_times": {"this_property": ["r²SCAN+U single point, 14 runs (spin-polarised): from 24 s (18 atoms, 72 k-points) to 2.0 min (36 atoms, 36 k-points) on 16 vCPUs, summing to 15 min.", "r²SCAN+U single point, 2 runs (18 atoms, 108 k-points, spin-polarised): 1.7 to 1.9 min each on 4 vCPUs (Intel Xeon).", "UppASD, classical Heisenberg Monte Carlo temperature scan with the model's ground state (2 spins and 14 couplings per cell, supercells of some thousands of spins): 25 s on 16 vCPUs (AMD EPYC).", "Together these used 4.4 vCPU-hours."]}}